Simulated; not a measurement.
{"material": "Pm-3m VTc(100) on Pm-3n Mo₃Si(100)", "family": "joints between two conductors", "design": {"substrate": "Mo3Si", "film": "VTc", "fit": 1}, "method": "One abrupt interface between two stoichiometric slabs in vacuum, at 0 K, with the film strained to the substrate. Indices are on the axes of each space group's standard setting. Each crystal was relaxed beforehand in r²SCAN+rVV10 in VASP. The learned potential PET-MAD ranked its faces and endings, and with D3 chose the arrangement, and but for magnetic metals and some other magnets set the film's thinning and inner displacements and each slab's far face, which DFT holds as they are. r²SCAN+rVV10 in our DFT code (PAW, 480 eV, dipole correction) relaxed up to 6 Å on each side of the interface, and the same atoms of each slab alone, for up to three pairs of endings. The values are those of the pair with the highest work of separation less the cost of its two cuts, which is the potential's less what the bare slabs gain in DFT.", "check_against_measurements": {"summary": "The works were compared with published values for 30 pairs. The 6 pairs of solid elements, whose values rest on estimated surface energies, were 0.27 J/m² off (root mean square), but the 24 of a metal on a carbide, nitride or boride, mostly measured as liquid drops and then raised by 28% (the median by which the solid metals' calculated surface energies exceed their liquids' measured surface tensions), were 1.3 J/m² too high on average, and their differences hardly beat predicting none (1.15 against 1.26 J/m²). The work functions of 41 faces, nearly all of elements, were 0.31 eV off, and 0.11 eV too low on average. Works between other compounds, and the distance, are unchecked. About a fifth of the library was added after this comparison: most of its magnets, ordered alloys and semimetals, every crystal of over 24 atoms, and those with Pr, Nd or a noble gas.", "properties": {"work of separation": {"bar": "missed, with an error in a change of 1.18 J/m², against a bar of 0.45 and 1.44 for predicting no change", "least_change_taken_as_resolved": "1.45 J/m²"}, "contact potential": {"bar": "missed, with an error in a change of 0.41 eV, against a bar of 0.30 and 0.82 for predicting no change", "least_change_taken_as_resolved": "0.45 eV"}}}, "warnings": ["Nothing tests how far the two crystals would react in time, or whether this interface could be grown. Other faces, endings or oxygen contents can give very different values."], "substrate": {"formula": "Mo3Si", "space_group": "Pm-3n", "lattice_lengths_A": [4.884, 4.884, 4.884], "face": "(100)", "cells_in_the_ending": 1, "outer_planes_before_relaxing": "Mo, Mo₂Si at 1.2 Å, Mo at 2.4 Å", "on_the_relaxed_bare_face": "each element's outermost atom lies at a depth of 0.0 Å for Mo and 0.9 Å for Si", "bare_work_function_eV": 4.05}, "film": {"formula": "VTc", "space_group": "Pm-3m", "lattice_lengths_A": [3.003, 3.003, 3.003], "face": "(100)", "cells_in_the_ending": 1, "outer_planes_before_relaxing": "Tc, V at 1.5 Å", "on_the_relaxed_bare_face": "each element's outermost atom lies at a depth of 0.0 Å for Tc and 1.2 Å for V", "note": "The lattice lengths are the unstrained crystal's, and the bare levels the strained film's.", "bare_work_function_eV": 3.98}, "fit": "5 cells of VTc(100) on 2 of Mo₃Si(100), with [02-1] along [011], in 47.7 Å² and 80 atoms; the film is strained by +2.9% and +2.9% in the plane and −1.1% along its normal", "values": {"work_of_separation_J_per_m2": 4.98, "shortest_distance_across_A": 2.36, "contact_potential_eV": -0.07}, "standard_errors": {}, "definitions": {"work_of_separation_J_per_m2": "The energy to part the interface into two relaxed slabs, with the film still strained.", "shortest_distance_across_A": "The shortest distance between an atom of the substrate and one of the film.", "contact_potential_eV": "The film's work function less the substrate's, on the bare faces that join."}, "search": ["the learned potential PET-MAD, with D3's dispersion, relaxed 32 placings of 4 pairs of endings, and has a work of separation of 5.49 J/m² for this one", "Mo₃Si ends, before relaxing and in one cell of its face, in Mo, Mo₂Si at 1.2 Å, Mo at 2.4 Å", "VTc ends, before relaxing and in one cell of its face, in Tc, V at 1.5 Å"], "other_endings": ["in the same DFT with VTc ending in V, Tc at 1.5 Å, which ranks 0.15 J/m² behind: contact potential −0.04 eV and work of separation 4.85 J/m², with a bare work function of 4.01 eV for VTc and V–Mo nearest across (its joined cell's furthest atom, of V, moved 0.82 Å)", "in the same DFT with Mo₃Si ending in Mo₂Si, Mo at 1.2 Å, Mo₂Si at 2.4 Å, which ranks 0.46 J/m² behind: contact potential −0.74 eV and work of separation 4.52 J/m², with a bare work function of 4.72 eV for Mo₃Si and Tc–Si nearest across (its joined cell's furthest atom, of Mo, moved 0.35 Å)"], "bonding": "shortest distance across 2.36 Å (Tc–Mo, the film's atom first); contacts within 1.17 times their covalent radii and 0.7 Å of both atoms' shortest: Tc–Mo 31.4 per nm² at 2.36–3.04 Å, Tc–Si 6.3 per nm² at 2.47–2.87 Å, V–Mo 4.2 per nm² at 2.66–2.88 Å", "structure": {"cell_A": [[4.884, 4.884, 0.0], [-4.884, 4.884, 0.0], [0.0, 0.0, 35.84]], "symbols": "Mo Mo Si Mo Mo Mo Si Mo Mo Mo Si Mo Mo Mo Si Mo Mo Mo Si Mo Mo Mo Si Mo Mo Mo Si Mo Mo Mo Si Mo Mo Mo Si Mo Mo Mo Si Mo V Tc V Tc V Tc V Tc V Tc V Tc V Tc V Tc V Tc V Tc V Tc V Tc V Tc V Tc V Tc V Tc V Tc V Tc V Tc V Tc", "substrate_atoms": 40, "positions_from_the_learned_potential_A": [[-3.62, 4.88, 6.96], [-1.27, 4.88, 6.96], [-2.44, 7.33, 6.85], [0.0, 2.44, 7.78], [-2.44, 6.11, 9.22], [2.44, 3.66, 9.22], [-4.88, 4.89, 9.21], [0.0, 2.44, 10.35], [-3.66, 4.88, 11.6], [-1.22, 4.88, 11.6], [2.44, 2.44, 11.6], [0.0, 2.44, 12.82], [-2.44, 6.11, 14.02], [2.45, 3.67, 14.03], [4.87, 4.89, 14.04], [0.03, 2.44, 15.27], [-3.67, 4.87, 16.4], [-1.25, 4.86, 16.4], [2.45, 2.49, 16.44], [0.18, 2.47, 17.78], [1.27, 4.88, 6.96], [3.62, 4.88, 6.96], [2.44, 7.33, 6.85], [0.0, 7.33, 7.78], [2.44, 6.11, 9.22], [-2.44, 3.66, 9.22], [0.0, 4.89, 9.21], [0.0, 7.33, 10.35], [1.22, 4.88, 11.6], [3.66, 4.88, 11.6], [2.44, 7.33, 11.6], [0.0, 7.33, 12.81], [2.44, 6.1, 14.0], [-2.44, 3.66, 13.99], [0.01, 4.88, 14.03], [-0.03, 7.33, 15.25], [1.22, 4.9, 16.44], [3.66, 4.91, 16.49], [2.42, 7.32, 16.34], [-0.12, 7.2, 17.74], [-2.44, 4.38, 28.99], [-1.47, 2.42, 27.79], [-2.45, 4.38, 26.19], [-1.47, 2.42, 24.79], [-2.45, 4.38, 23.3], [-1.5, 2.43, 21.85], [-2.31, 4.36, 20.45], [-2.04, 2.47, 18.79], [0.49, 3.4, 28.99], [-3.42, 6.33, 27.79], [0.48, 3.4, 26.19], [-3.43, 6.33, 24.79], [0.5, 3.38, 23.28], [-3.39, 6.31, 21.79], [0.57, 3.25, 20.36], [-2.63, 6.16, 18.66], [1.47, 6.33, 28.99], [2.44, 4.38, 27.79], [1.46, 6.33, 26.19], [2.44, 4.38, 24.79], [1.45, 6.33, 23.27], [2.43, 4.38, 21.82], [1.35, 6.31, 20.29], [2.46, 4.12, 18.8], [4.4, 5.36, 28.99], [0.48, 8.29, 27.79], [4.39, 5.36, 26.19], [0.48, 8.28, 24.79], [4.39, 5.36, 23.26], [0.47, 8.32, 21.84], [4.15, 5.55, 20.31], [0.52, 9.08, 19.03], [-1.46, 7.31, 28.99], [-0.49, 5.36, 27.79], [-1.47, 7.31, 26.19], [-0.49, 5.35, 24.79], [-1.46, 7.32, 23.28], [-0.45, 5.34, 21.86], [-1.34, 7.34, 20.35], [-0.26, 4.95, 18.97]], "relaxed_positions_A": [[-3.62, 4.88, 6.96], [-1.27, 4.88, 6.96], [-2.44, 7.33, 6.85], [0.0, 2.44, 7.78], [-2.44, 6.11, 9.22], [2.44, 3.66, 9.22], [-4.88, 4.89, 9.21], [0.0, 2.44, 10.35], [-3.66, 4.88, 11.6], [-1.22, 4.88, 11.6], [2.44, 2.44, 11.6], [0.01, 2.44, 12.82], [-2.43, 6.13, 14.03], [2.45, 3.65, 14.03], [4.87, 4.9, 14.04], [0.01, 2.45, 15.3], [-3.7, 4.84, 16.4], [-1.26, 4.85, 16.4], [2.43, 2.48, 16.44], [0.18, 2.51, 17.82], [1.27, 4.88, 6.96], [3.62, 4.88, 6.96], [2.44, 7.33, 6.85], [0.0, 7.33, 7.78], [2.44, 6.11, 9.22], [-2.44, 3.66, 9.22], [0.0, 4.89, 9.21], [0.0, 7.33, 10.35], [1.22, 4.88, 11.6], [3.66, 4.88, 11.6], [2.44, 7.33, 11.6], [-0.01, 7.33, 12.82], [2.44, 6.12, 14.01], [-2.46, 3.64, 13.99], [0.01, 4.87, 14.04], [-0.03, 7.32, 15.26], [1.19, 4.91, 16.46], [3.67, 4.93, 16.51], [2.41, 7.31, 16.35], [-0.16, 7.23, 17.76], [-2.41, 4.39, 29.01], [-1.44, 2.44, 27.81], [-2.42, 4.39, 26.21], [-1.44, 2.43, 24.81], [-2.42, 4.39, 23.33], [-1.48, 2.45, 21.86], [-2.28, 4.39, 20.48], [-2.09, 2.48, 18.79], [0.52, 3.42, 29.01], [-3.4, 6.34, 27.81], [0.51, 3.41, 26.21], [-3.4, 6.34, 24.81], [0.53, 3.37, 23.28], [-3.38, 6.33, 21.83], [0.58, 3.25, 20.34], [-2.64, 6.16, 18.66], [1.49, 6.35, 29.01], [2.46, 4.39, 27.81], [1.49, 6.34, 26.21], [2.46, 4.39, 24.81], [1.47, 6.34, 23.29], [2.45, 4.39, 21.83], [1.33, 6.32, 20.33], [2.48, 4.13, 18.78], [4.42, 5.37, 29.01], [0.51, 8.3, 27.81], [4.42, 5.37, 26.21], [0.51, 8.29, 24.81], [4.42, 5.37, 23.26], [0.51, 8.33, 21.85], [4.13, 5.56, 20.31], [0.56, 9.06, 19.06], [-1.44, 7.32, 29.01], [-0.47, 5.37, 27.81], [-1.44, 7.32, 26.21], [-0.47, 5.36, 24.81], [-1.44, 7.32, 23.29], [-0.44, 5.35, 21.88], [-1.33, 7.35, 20.39], [-0.24, 4.97, 18.96]], "largest_force_eV_per_A": 0.044}, "run_times": ["structure search with the learned potential PET-MAD and D3 (80 atoms): 125 s on 16 vCPUs (Intel Xeon).", "r²SCAN+rVV10 relaxation of a slab in our DFT code, 7 runs (40 to 80 atoms): 41 to 279 s each on 16 vCPUs (Intel Xeon).", "r²SCAN+rVV10 single point of a slab in our DFT code, 7 runs (40 to 80 atoms): 35 to 343 s each on 16 vCPUs (AMD EPYC, Intel Xeon)."]}